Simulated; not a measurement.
{"formula": "La3CoIn3Sn2", "space_group": "P-62m", "property": "magnetic moments under pressure", "method": {"name": "r²SCAN, from cells of slightly less and more volume with the shape and atoms relaxed, at 0 K", "program": "dft", "known_error": "In our tests of r²SCAN on three strongly magnetic metals, the net moment's fall with pressure was within 12% of the measured one in two of them, but three times too small in YFe₂, and in 29 crystals whose d ln m/d ln V was 1 or more, another meta-GGA found no magnetic order in half, and typically differed by a factor of two in the rest."}, "notes": ["The values leave out spin–orbit coupling.", "The remaining notes are on the crystal's structure and ground state.", "r²SCAN puts the magnetic metals Cr, Fe and Co too low in energy beside many of their compounds, so one that has been made can seem unstable, most of all where that element is among its competing phases.", "r²SCAN can give a metal moments that are too large, or that the real one lacks, and can choose the wrong order."], "values": {"log_moment_slope_with_log_volume": 1.26, "hydrostatic_bulk_modulus_GPa": 61.5}, "structure": {"cell": {"a": 7.798, "c": 4.567}, "sites": [["La", "3f", 0.3851, 0, 0], ["Co", "1a", 0, 0, 0], ["In", "3g", 0.7711, 0, 0.5], ["Sn", "2d", "1/3", "2/3", 0.5]], "relaxed_in": "r²SCAN", "starting_structure": "a guess, made by putting other elements into a known structure and scaling its cell"}, "ground_state": {"method": "r²SCAN", "program": "dft", "energy_above_hull_meV_per_atom": 51, "magnetic_order": "antiferromagnetic"}, "notes_on_the_results": {"notes": ["With 2% less and more volume (steps of 0.02 in ln V), and the shape and atoms relaxed, in the same magnetic order, the pressure changes by +1.29 and −1.17 GPa, which is a bulk modulus of 61.5 GPa. Each 1% of volume changes a by 0.36% and c by 0.28%.", "The integral of the spin density's size, which is 0.25 μB per atom, changes by −2.67% when squeezed and by +2.39% when stretched, so d ln m/d ln V is 1.26."]}, "run_times": {"this_property": ["r²SCAN relaxation in a fixed cell, 5 runs (18 atoms, 294 k-points, spin-polarised): from 25 s (1 step) to 1.9 min (3 steps) on 16 vCPUs, summing to 4.5 min."]}}